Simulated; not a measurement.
{"formula": "TaV2Al", "space_group": "P4/mmm", "property": "magnetic moments under pressure", "method": {"name": "r²SCAN, from cells of slightly less and more volume with the shape and atoms relaxed, at 0 K", "program": "dft", "known_error": "In our tests of r²SCAN on three strongly magnetic metals, the net moment's fall with pressure was within 12% of the measured one in two of them, but three times too small in YFe₂, and in 29 crystals whose d ln m/d ln V was 1 or more, another meta-GGA found no magnetic order in half, and typically differed by a factor of two in the rest."}, "notes": ["r²SCAN can give V, Cr or Mn moments that are too large, or that the real metal lacks, and may then make it far too soft. In one test, on ten metals in which a third or more of the atoms were of those elements and had at least 1 μB, three bulk moduli were 24 to 43% below the measured ones, and the rest within 18%.", "The values leave out spin–orbit coupling.", "The remaining notes are on the crystal's structure and ground state.", "r²SCAN can give a metal moments that are too large, or that the real one lacks, and can choose the wrong order.", "r²SCAN's large moments on V made several metals' volumes over 5% too large in our tests."], "values": {"log_moment_slope_with_log_volume": 1.62, "hydrostatic_bulk_modulus_GPa": 144}, "structure": {"cell": {"a": 4.351, "c": 3.27}, "sites": [["Ta", "1a", 0, 0, 0], ["V", "2e", 0, 0.5, 0.5], ["Al", "1c", 0.5, 0.5, 0]], "relaxed_in": "r²SCAN", "starting_structure": "a calculated one from the Alexandria database"}, "ground_state": {"method": "r²SCAN", "program": "dft", "energy_above_hull_meV_per_atom": 69, "magnetic_order": "antiferromagnetic"}, "notes_on_the_results": {"notes": ["With 2% less and more volume (steps of 0.02 in ln V), and the shape and atoms relaxed, in the same magnetic order, the pressure changes by +2.99 and −2.77 GPa, which is a bulk modulus of 144 GPa. Each 1% of volume changes a by 0.34% and c by 0.33%.", "The integral of the spin density's size, which is 1.28 μB per atom, changes by −3.27% when squeezed and by +3.19% when stretched, so d ln m/d ln V is 1.62.", "The remaining notes are on the crystal's structure and ground state.", "The crystal lies 69 meV per atom above another structure of this formula, one built by analogy with a form of Mn₂TaAl, in space group Fm-3m."]}, "run_times": {"this_property": ["r²SCAN relaxation in a fixed cell, 5 runs (8 atoms, 720 k-points, spin-polarised, 1 step): 12 to 22 s each on 16 vCPUs, summing to 85 s."]}}